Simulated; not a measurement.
{"defect": "a dangling bond on Si, backed by one Ge, one O and one Si", "passivant": "OH", "place": "0.6 Å into the Si₀.₇₅Ge₀.₂₅ from interface 1, the upper (001) face of Si₀.₇₅Ge₀.₂₅ under SiO₂", "stack": "HfO₂/SiO₂ on Si₀.₇₅Ge₀.₂₅(001)", "series": ["one dangling bond's passivants (at H102, a dangling bond on Si, backed by one Ge, one O and one Si) in a stack of HfO₂/SiO₂ on Si₀.₇₅Ge₀.₂₅(001), by the passivant", "OH on the dangling bonds in a stack of HfO₂/SiO₂ on Si₀.₇₅Ge₀.₂₅(001)", "OH, at the dangling bond that H102 leaves in a stack of HfO₂/SiO₂ on Si(001), and in stacks of the same bonding, by the channel's share of Ge"], "model": "The clean cell has 289 atoms and is 10.9 × 10.9 Å in the plane. It repeats 16 Å of Si₀.₇₅Ge₀.₂₅, 6 Å of amorphous SiO₂, 10 Å of amorphous HfO₂ and 6 Å of amorphous SiO₂, with no vacuum. The cell is a periodic stack of 16 Å of Si₀.₇₅Ge₀.₂₅(001), at Si's r²SCAN lattice in the plane, and 10 Å of amorphous HfO₂, of about 9.5 g/cm³, with 6 Å of amorphous SiO₂ between them on each side. The alloy is ordered, and its outermost plane on each face is all Si. The channel's two faces have 24 Si–O and 4 Si–H bonds, and 2 Si–Si between their own atoms. The film has just enough oxygen to close every shell. The learned potentials NEP89 and PET-MAD melted the film and cooled it over about 160 ps, with restraints that kept the faces' chosen bonds, the layers and a small dipole, and kept it from crystallising. It was chosen from several such quenches for a clean gap and a weak field in the channel, in r²SCAN, as HfO₂/SiO₂ on Si(001), whose elements were then changed. r²SCAN made and undid 12 defects in it, to let it settle, and relaxed its atoms and its period. A real interface has many local structures, and this is only one model.", "method": "Plane-wave PAW DFT in our DFT code, with waves that fade out about a cutoff of 510 eV and end at 561, the one k-point (¼, ¼, ¼) and 0.01 eV of Gaussian smearing. The meta-GGA r²SCAN and the screened hybrid HSE06 each relaxed all the atoms, at a fixed lattice. The learned potential PET-MAD, which knows no charge, relaxed 12 starts of the bare defect and 50 with the passivant, and proposed their forms. Rough neutral single points, and then the relaxed states' orbitals, suggested which charges could be stable with the Fermi level between about -1.6 and 2.5 eV on HSE06's scale below. No charge past ±4 was tried, nor past ±2 in a cell that differs from the clean one only by an O atom or an added H. r²SCAN relaxed the likeliest forms, and any that were built by rule, with the charge +1, 0 or −1 when bare and 0 with the passivant. In each charge that the passivated one held, it also relaxed any new form among the lowest two that another learned potential found from those forms and 32 or more distortions. For the passivated defect that search had two rounds, whose starts and forms are counted together, repeats included. The second had more and other distortions, and handed up to twice as many forms to r²SCAN. HSE06 relaxed the lowest of them, and further starts. Each charge's lowest state was then solved again with a free spin and a search for lower electronic states. A charge counts only if it stays at the defect, and its periodic images are removed by this study's own solution of Komsa and Pasquarello's model for layered dielectrics. The single points are only of the charges that HSE06 holds. So small a cell can't show a shallow level. A layer's band edges are calculated apart, in the same functional on a k-mesh, and lined up by the potential at its inner atoms. They are the bulk material's, and lack a thin layer's confinement, though a monolayer's are those of the lone sheet. A crystal's have r²SCAN's shift from spin–orbit coupling, which nothing else has, and a glass's lie in the tails of its bands. No energy has vibrations or temperature.", "known_errors": "Against 10 measured activation energies of H₂'s reaction with dangling bonds and of the H's loss, with zero-point terms, HSE06 was 0.35 eV off on average (16% of their size). That missed our marks, but beat predicting no change between like cases. The others' mean misses were: HISS 0.36 eV (17%), r²SCAN 0.39 eV (18%). At the Si and Ge of a channel, its barriers counted from H₂ in the gas were on average 0.33 eV too low (21%), and its energies to free an H atom 0.48 eV too high (18%). Some of the measured barriers count from H₂ dissolved in the oxide, which could move that first error by 0.1 eV (6%) either way. Those are all in Si, SiGe, SiC or SiO₂, and no other material's, passivant's or step's energy was checked. r²SCAN's anharmonic X–H stretches were on average 2.6% from 12 measured ones, some of them on free surfaces. That failed our check, as it did no better between like cases than predicting no change. Against 10 measured levels of dangling bonds at Si and SiC under SiO₂, HSE06 was 0.58 eV off on average (28% of the gap). That failed our check, as it did no better between like cases than predicting no change. On Si its +1/0 levels were on average 0.31 eV too low (28%), and its 0/−1 levels 0.13 eV too high (12%). On SiC those of a C adatom over a second-layer C, which may not be the measured centre, were 2.01 eV too high (62%). Against 46 measured levels of main-group defects in bulk crystals, placed in the middle of such stacks' channels, HSE06 gave a value for 43, and was 0.13 eV off on average (7% of the gap). That missed our marks, but beat predicting no change between like cases. Against 24 measured levels of transition metals placed likewise, HSE06 was 0.18 eV off on average (13% of the gap). That passed our check. Against 9 measured levels in insulators, which are less surely assigned, HSE06 gave a value for 7, and was 0.54 eV off on average (8% of the insulator's calculated gap), mostly too low. That missed our marks, but beat predicting no change between like cases. Against 36 measured valence offsets at insulators, HSE06 was 0.73 eV off on average (36% of their size), mostly too low. That missed our marks, but beat predicting no change between like cases. HSE06's isotropic hyperfine couplings were a median of 22% from 9 measured ones. That missed our marks, but beat predicting no change between like cases. This stack's HSE06 barrier for holes from amorphous HfO₂ into amorphous SiO₂, as a mean over its interfaces, is 0.54 eV (53%) under the median of 2 laboratories' measurements. A 4×4 k-mesh moved r²SCAN's formation energies of seven defects by up to 0.03 eV (about 1%) in a stack on Si that is 12 Å wide, and a Si vacancy's by 0.18 eV (about 5%) in one of 11 Å. The search for forms had one round unless the method says two, and it can miss a lower one, above all in a glass. After one round, a harder search put some charge over 0.1 eV lower in r²SCAN in 18 of 70 random defects, by 0.55 eV on average (19% of those formation energies) and up to 1.3. After two, a third round did so in 8 of 50 others, by 0.47 eV on average (23% of those formation energies) and up to 1.0. A state with fewer than two unpaired electrons had our DFT code's light search for lower electronic states, and its standard one lowered none of 180 such states. In 139 defects, VASP's r²SCAN levels on the same structures differed by 0.02 eV on average (0.8% of the first layer's HSE06 gap). In 73 cases drawn at random, a wider search from another seed found a passivated form over 0.1 eV lower in r²SCAN for 21, by up to 3.44 eV (74% of its binding energy). In 69 cases, VASP's r²SCAN binding energy on the same structures differed by 0.03 eV on average (0.5%).", "notes": ["The stack was built round an H atom at this site, so a larger passivant may have less room than one that was there as the insulator grew.", "In each charge the search preferred forms in which the passivant stays as a cap on that atom. One with other bonds can be lower.", "Bare: At a level outside the gap of Si₀.₇₅Ge₀.₂₅, one of the two charges would in time give its carrier to those bands. It stays at the defect here, since this thin cell's gap is wider or its own atoms hold it.", "With the passivant: No other charge was run, as no form had an orbital at the defect that could take one in that range. This cell can't show a shallow level.", "With the passivant: The defect may have further levels in its own layer's wider gap, since a charge whose orbital lies in the bands of Si₀.₇₅Ge₀.₂₅ can't be kept on it here."], "conventions": "Edges, levels and orbitals count from each functional's own valence edge of Si₀.₇₅Ge₀.₂₅, where that layer comes nearest to the bare defect. A built-in field makes that edge vary with depth, which moves any energy that changes the charge. A binding energy is what it takes to remove the passivant, and a reaction energy is negative where passivation gives energy off. An energy at an edge or at mid-gap has the Fermi level there in Si₀.₇₅Ge₀.₂₅, and each defect in its lowest held charge. Atoms keep their numbers in the clean stack, added ones follow those, and z runs across the layers. Each near atom is at its periodic image nearest the defect, so a bond may cross the cell's edge. An IAO charge is an atom's charge in our DFT code's intrinsic atomic orbitals.", "band_edges_eV": {"HSE06": {"Si₀.₇₅Ge₀.₂₅": {"valence": 0.0, "conduction": 0.91}, "amorphous SiO₂": {"valence": -4.22, "conduction": 3.25}, "amorphous HfO₂": {"valence": -3.46, "conduction": 2.1}}, "HISS": {"Si₀.₇₅Ge₀.₂₅": {"valence": 0.0, "conduction": 1.17}, "amorphous SiO₂": {"valence": -4.73, "conduction": 3.81}, "amorphous HfO₂": {"valence": -3.91, "conduction": 2.45}}, "TASK": {"Si₀.₇₅Ge₀.₂₅": {"valence": 0.0, "conduction": 0.84}, "amorphous SiO₂": {"valence": -3.99, "conduction": 4.51}, "amorphous HfO₂": {"valence": -3.19, "conduction": 2.13}}, "r²SCAN": {"Si₀.₇₅Ge₀.₂₅": {"valence": 0.0, "conduction": 0.57}, "amorphous SiO₂": {"valence": -3.6, "conduction": 2.76}, "amorphous HfO₂": {"valence": -2.92, "conduction": 1.52}}, "G₀W₀ from HSE06, in the bulk crystal, on HSE06's scale, with no like correction to the defect's levels": {"known_error": "G₀W₀'s edges aren't shown to be better than the hybrids'. It has no vertex terms or vibrations, its gap of Si is 1.41 eV, or 26% over the 1.12 measured at room temperature, and a start from r²SCAN made seven crystals' gaps 6 to 15% narrower.", "Si₀.₇₅Ge₀.₂₅": {"valence": -0.55, "conduction": 0.63}}}, "binding_energy_eV": {"against a free OH radical": {"with both in charge 0": {"HSE06": 4.81, "HISS": 4.92, "r²SCAN": 4.94}, "at the valence edge": {"HSE06": 4.54, "HISS": 4.58, "r²SCAN": 4.94}, "at mid-gap": {"HSE06": 4.81, "HISS": 4.92, "r²SCAN": 4.94}, "at the conduction edge": {"HSE06": 4.81, "HISS": 4.92, "r²SCAN": 4.94}}}, "reaction_energy_at_mid-gap_eV": {"exchanging atoms with O₂ molecules and H₂ molecules": {"HSE06": -4.42, "HISS": -4.7, "r²SCAN": -4.49}, "from H₂O, giving off 1/2 H₂": {"HSE06": -1.8, "HISS": -1.94, "r²SCAN": -2.0}}, "effect on the gap of Si₀.₇₅Ge₀.₂₅": {"bare, it has a deep level in the gap; with the passivant, it is neutral across the gap": ["HSE06", "HISS"], "bare, it is neutral across the gap; with the passivant, it is neutral across the gap": ["r²SCAN"]}, "lowest_held_charges_as_the_Fermi_level_rises_through_that_gap": {"bare": {"HSE06": ["+1", "0"], "HISS": ["+1", "0"], "TASK": ["+1", "0"], "r²SCAN": ["0"]}, "passivated": {"HSE06": ["0"], "HISS": ["0"], "r²SCAN": ["0"]}}, "charge_transition_levels_eV": {"bare": {"+1/0": {"HSE06": 0.27, "HISS": 0.34, "TASK": 0.04, "r²SCAN": 0.0}, "0/−1": {"HSE06": 1.13, "HISS": 1.44, "TASK": 1.08, "r²SCAN": 0.88}}, "passivated": "No deep level was found."}, "agreement_of_the_functionals": {"spread_of_the_binding_energy_at_mid-gap": "0.13 eV, or 3% of HSE06's binding energy", "all_give_the_reaction_with_the_elements_one_sign": true, "all_give_one_effect_on_the_gap": false}, "bare_at_mid-gap_in_HSE06": [{"charge": "0", "net_spin_moment_mu_B": 1, "atoms": [{"atom": "Si91", "bonds_angstrom": {"O97": 1.659, "Si88": 2.324, "Ge81": 2.35}, "bond_angles_degrees": [107.1, 107.1, 111.8], "iao_charge": 0.54, "iao_charge_in_the_clean_stack": 0.69}], "largest_move_of_a_host_atom_angstrom": {"within 5 Å": 0.07, "beyond": 0.04}, "hirshfeld_spins": {"Si91": 0.55}, "hyperfine_couplings_MHz": [{"atom": "Si91", "isotope": "Si-29", "isotropic": -497.6, "principal_values": [-629.7, -433.1, -430.0]}, {"atom": "Si88", "isotope": "Si-29", "isotropic": -38.7, "principal_values": [-53.3, -32.5, -30.4]}, {"atom": "O97", "isotope": "O-17", "isotropic": -26.3, "principal_values": [-39.0, -20.3, -19.7]}, {"atom": "Ge81", "isotope": "Ge-73", "isotropic": -16.2, "principal_values": [-21.7, -13.9, -13.0]}], "localised_orbitals": [{"eV": -0.12, "spin": "up", "filling": 1.0, "share_on_the_near_atoms": 0.64, "largest_shares": {"Si91": 0.31, "Si88": 0.07, "Ge81": 0.06}}], "included_correction_for_periodic_images_eV": 0.0}], "passivated_in_HSE06": [{"charge": "0", "net_spin_moment_mu_B": 0, "atoms": [{"atom": "O290", "bonds_angstrom": {"H291": 0.959, "Si91": 1.637}, "bond_angles_degrees": [118.6], "iao_charge": -0.83}, {"atom": "H291", "bonds_angstrom": {"O290": 0.959}, "iao_charge": 0.4}, {"atom": "Si91", "bonds_angstrom": {"O290": 1.637, "O97": 1.661, "Si88": 2.305, "Ge81": 2.333}, "bond_angles_degrees": [101.9, 107.2, 107.2, 107.9, 116.3, 116.8], "iao_charge": 1.07, "iao_charge_in_the_clean_stack": 0.69}], "new_bonds_angstrom": {"Si91–O290": 1.64, "O290–H291": 0.96}, "largest_move_of_a_host_atom_angstrom": {"within 5 Å": 0.1, "beyond": 0.04}, "included_correction_for_periodic_images_eV": 0.0, "near_atoms_angstrom": {"O290": [0.12, 0.45, 0.13], "H291": [0.62, 0.0, 0.81], "Si91": [-0.74, -0.45, -0.94], "O97": [-1.81, -1.54, -0.31], "O272": [0.35, -1.63, 2.16], "O129": [-1.63, 0.22, 2.18], "Ge81": [0.8, -1.64, -2.22], "Si88": [-1.94, 1.17, -2.05], "Si217": [-1.13, -1.2, 2.78], "O101": [2.28, -2.39, 0.5], "Si175": [-1.85, 1.82, 2.3], "O205": [-0.42, 2.57, 2.32], "O103": [1.75, 3.0, 0.77], "Si119": [1.85, -2.31, 2.05], "O107": [-2.73, 2.36, 1.04], "Si92": [2.49, 3.07, -0.72], "Si94": [-2.92, -2.69, -0.76], "Si275": [0.52, 3.68, 1.61], "O236": [3.1, -1.5, 2.71], "Ge73": [-0.6, -3.05, -3.55], "Ge80": [-3.34, -0.22, -3.42]}}], "hydrogen's_vibrations_in_r²SCAN": {"charge": "0", "stretches_with_only_that_bond's_atoms_moving_per_cm": [{"bond": "O290–H291", "length_angstrom": 0.962, "with_H": {"harmonic": 3798, "anharmonic_fundamental": 3621}, "with_D": {"harmonic": 2765, "anharmonic_fundamental": 2671}}]}, "run_times": ["r²SCAN relaxation in our DFT code, 10 runs (288 to 290 atoms): 182 to 626 s each on 16 vCPUs (AMD EPYC, AMD EPYC 9755, AMD EPYC 9R45, Intel Xeon, Intel Xeon 6975P-C).", "search of the defect's forms with the learned potential PET-MAD, 3 runs (288 to 290 atoms): 265 to 709 s each on 16 vCPUs (AMD EPYC, Intel Xeon).", "r²SCAN single point with a search for lower states in our DFT code, 5 runs (288 to 290 atoms): 191 to 486 s each on 32 vCPUs (AMD EPYC, Intel Xeon).", "r²SCAN rough single points on the proposed forms in our DFT code, 6 runs (288 to 290 atoms): 79 to 250 s each on 16 vCPUs (AMD EPYC, Intel Xeon).", "r²SCAN relaxation in our DFT code, 2 runs (288 atoms): 171 to 245 s each on 32 vCPUs (AMD EPYC).", "HSE06 relaxation in our DFT code, 2 runs (289 to 290 atoms): 642 to 716 s each on 32 vCPUs (AMD EPYC, Intel Xeon).", "HSE06 single point with a search for lower states in our DFT code, 4 runs (288 to 289 atoms): 72 to 87 s each on one H200.", "HSE06 relaxation in our DFT code, 3 runs (288 atoms): 29 to 52 s each on one H200.", "HISS single point with a search for lower states in our DFT code, 3 runs (288 atoms): 103 to 119 s each on one H200.", "HISS single point with a search for lower states in our DFT code, 2 runs (289 to 290 atoms): 105 to 111 s each on one H100.", "TASK single point with a search for lower states in our DFT code, 4 runs (288 to 289 atoms): 222 to 426 s each on 32 vCPUs (AMD EPYC).", "relaxations with a learned potential, and not DFT, 2 runs (290 atoms): 8 to 11 s each on one shared H100.", "HSE06 single point with a search for lower states in our DFT code (290 atoms): 86 s on one H100.", "r²SCAN displacements of hydrogen in our DFT code (290 atoms): 1,389 s on 16 vCPUs (Intel Xeon)."]}